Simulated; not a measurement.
{"formula": "GeSi2P4", "space_group": "P-42m", "property": "electronic permittivity and Born charges", "method": {"name": "HSE06 perturbation theory, with the ions held, on the structure from r²SCAN", "program": "dft", "known_error": "In our tests of HSE06 on 19 crystals without moments, the electronic permittivity was typically 2% from the measured one, and at worst 35% too low."}, "notes": ["HSE06, or a U, can also open a gap in a crystal that is really a metal, and an insulator's response then doesn't apply to it.", "The indices and the reflectance, at normal incidence, hold well below the gap and above the vibrations, and the polarisability is by Clausius and Mossotti's relation. A single permittivity is a mean over directions, and the single index and the reflectance follow from the mean electronic permittivity. The principal indices are listed lowest first, and the birefringence is their spread.", "Tensors have x along a and y in the plane of a and b, and a Born tensor is that of the atom at its site's listed position, with a row for each direction of the field.", "The structure's stability wasn't tested in HSE06."], "caution": "Some of these results are doubtful; see the notes after them.", "values": {"electronic_permittivity": 11.7, "refractive_index": 3.42, "principal_refractive_indices": [3.346, 3.457, 3.457], "birefringence": 0.11, "reflectance_below_the_gap": 0.3, "electronic_polarisability_Å3_per_formula_unit": 25.2, "electronic_permittivity_tensor": [[11.9, 0, 0], [0, 11.9, 0], [0, 0, 11.2]], "born_charges_e": [{"site": "Ge", "mean": 2.02, "tensor": [[1.75, 0, 0], [0, 1.75, 0], [0, 0, 2.57]]}, {"site": "Si", "mean": 1.98, "tensor": [[2.61, 0, 0], [0, 1.76, 0], [0, 0, 1.58]]}, {"site": "P", "mean": -1.5, "tensor": [[-1.53, 0.33, -0.52], [0.33, -1.53, -0.52], [-0.17, -0.17, -1.43]]}]}, "structure": {"cell": {"a": 5.097, "c": 5.192}, "sites": [["Ge", "1a", 0, 0, 0], ["Si", "2f", 0.5, 0, 0.5], ["P", "4n", 0.2785, 0.2785, 0.2343]], "relaxed_in": "r²SCAN", "starting_structure": "a calculated one from the Alexandria database"}, "ground_state": {"method": "r²SCAN", "program": "dft", "energy_above_hull_meV_per_atom": 51, "magnetic_order": "none"}, "notes_on_the_results": {"notes": ["The field's first k-mesh was too coarse, so HSE06's response is from a finer one.", "The crystal has no gap in r²SCAN, and a separate run found one of 0.40 eV in HSE06.", "Where the gap without exact exchange is narrow or closed, as it is here, HSE06's electronic permittivity can be far off.", "The remaining notes are on the crystal's structure and ground state.", "The ground state's bands, in r²SCAN, touch or overlap only slightly, and that functional can close a real gap."]}, "run_times": {"this_property": ["HSE06 single point (7 atoms, 54 k-points): 10 s on 16 vCPUs (Intel Xeon).", "HSE06 DFPT permittivity and Born charges with their ground state (7 atoms, 54 k-points): 6.5 min on 16 vCPUs (Intel Xeon).", "HSE06 DFPT permittivity and Born charges with their ground state (7 atoms, 250 k-points, 360-point k-mesh for the field's response in a reduced basis, 1,600-point k-mesh for the sum of the electric susceptibility, 3×3×3 k-mesh for the exact exchange in that response): 7.7 min on 32 vCPUs (AMD EPYC).", "Together these used 5.9 vCPU-hours."]}}